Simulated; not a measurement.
{"formula": "LaYO3", "space_group": "Imma", "property": "spin–orbit splittings at the band edges", "method": {"name": "r²SCAN with spin–orbit coupling", "program": "dft", "known_error": "In our tests on 11 semiconductors with no atom heavier than tellurium, r²SCAN's split-off energies were typically 5% under the measured ones (in Carrier and Wei, arXiv:cond-mat/0403409), while its gaps are usually too narrow, and its spin splittings have had only one test against measurement (Sakano et al., arXiv:1205.3005)."}, "notes": ["The bands, and so the gap, were made self-consistent with spin–orbit coupling, with no atom moved.", "The crystal has an inversion, which with time reversal keeps every level twofold, so no band's spins are split.", "The remaining notes are on the crystal's structure and ground state.", "The gap in r²SCAN is typically 20 to 30% too narrow, by our tests."], "caution": "The crystal's structure or ground state is in some doubt; see the notes after the results.", "structure": {"cell": {"a": 6.009, "b": 8.673, "c": 5.939}, "sites": [["La", "4e", 0, 0.25, 0.47], ["Y", "4a", 0, 0, 0], ["O", "4e", 0, 0.25, 0.8606], ["O", "8g", 0.25, 0.0808, 0.25]], "relaxed_in": "r²SCAN", "starting_structure": "a calculated one from the Alexandria database"}, "values": {"r²SCAN_gap_without_the_coupling_eV": 4.34, "r²SCAN_gap_with_the_coupling_eV": 4.34, "valence_top_at": "Γ", "conduction_bottom_at": "Γ", "valence_spin_splitting_meV": 0, "valence_spin_splitting_coefficient_α_eV_Å": 0, "conduction_spin_splitting_meV": 0, "conduction_spin_splitting_coefficient_α_eV_Å": 0}, "ground_state": {"method": "r²SCAN", "program": "dft", "energy_above_hull_meV_per_atom": 53, "magnetic_order": "none"}, "notes_on_the_results": {"notes": ["Without the coupling, neither edge is a threefold level that lies clear of the other bands, so no split-off energy is given.", "The remaining notes are on the crystal's structure and ground state.", "Another structure of this formula, one from the Materials Project in space group Pnma, lies 37 meV per atom below the crystal."]}, "run_times": {"this_property": ["r²SCAN+SOC single point with band energies (10 atoms, 72 k-points, with a search for the band edges over many further k-points): 7 s on 16 vCPUs (AMD EPYC)."]}}